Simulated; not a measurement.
{"step": "Ru(chd)(CO)3* → Ru(CO)3* + chd*", "covered_by": "O*, 8 in the cell, or 5.0 a nm²", "abbreviations": {"chd": "1,3-cyclohexadiene, C6H8"}, "face": "Ru(0001)", "about": "Part of a network of reactions for the thermal atomic layer deposition of Ru on itself. The slab was cut from the crystal at rev-vdW-DF2's lattice (a = 2.711, c = 4.276 Å), and is 6.4 Å thick, with its lowest 50% of atoms held. In rev-vdW-DF2's tests of this slab with Cl, CO and an adatom, a finer k-mesh than the energies' moved an energy of adsorption by up to 0.01 eV (0.5%), a wider cell (where the site was the same) by 0.01 eV (0.6%), and more held layers by 0.07 eV (3.3%), where the percentages are of those energies' mean size.", "method": "Plane-wave PAW DFT in our DFT code. rev-vdW-DF2 made the structures and vibrations, from starts that learned potentials proposed, and r²SCAN+rVV10, optB88-vdW and RPBE are single points on those structures. optB88-vdW is close kin to rev-vdW-DF2, so their agreement shows little. RPBE has no dispersion, so it binds large fragments too weakly, to the slab and to each other. A star marks what is adsorbed. Energies are electronic, with no zero-point energy unless they say so. PET-MAD ran with D3 dispersion. The slab is Ru100, with its lowest 50 atoms held, in a cell of 1.59 nm² by 27.5 Å, with a dipole correction. Its k-mesh is 2×2 shifted for structures and 3×3 shifted for energies, which are extrapolated from a Gaussian smearing of 0.2 eV. Each energy had a search for lower electronic states. rev-vdW-DF2's also tested for a magnet, and the other methods have spin only where it found one. In a bond or a structure the slab's atoms are marked (s) and the layer's (l), and z is from the slab's highest atom under the layer alone. Atoms count as bonded within 1.22 times the sum of their covalent radii plus 0.1 Å, and hollows of different stacking aren't told apart. Wavenumbers are with the slab held still, so by the reduced mass the stretch of a bond to one of its atoms is too low, by up to about half where that atom is much the lighter. The layer is held still too, so the stretch of a heavy atom's bond to one of its light atoms can be several times too low. The layer's copies are spectators, and whatever the equation names is added to them. Every structure has that same count, which stay whole on the slab but are arranged anew, and its energy is taken against the layer alone, as its own search arranged it, which needn't be the lowest way. What is added can squeeze the spectators into the rest of a small cell, which can cost more than on a wide face at this coverage. Only a metal atom that is added, bare or in a complex, may bond to spectators, and not if one of its ligands is their like. Any other bond to one counts as another species, and so as another step. Whether such a layer would form, or last at a process's temperature, isn't tested here. Each reactant and product is at its lowest found, in a cell of its own with the whole layer. But Ru(chd)(CO)3* was sought by landing the free molecule, so a lower form may lie behind a barrier. A path may pass through such a form, and the values still count from the given one.", "the_layer_alone_in_rev-vdW-DF2": {"copies_by_their_bonds": {"O to 3 Ru": 8}}, "search": "The learned potential PET-MAD began 64 scans, tried tops in 128 further arrangements of the spectators, and refined the lowest. DFT tried 1 of its lowest paths, and a lower one may exist. Moves between sites, of the spectators too, are taken to be faster than the step.", "known_errors": ["Against 15 barriers of small molecules on Ru, Rh, Ir and NiAl, derived from measurements (three are those of functionals that match molecular beams, one of them RPBE), the mean absolute error was 0.41 eV (46% of the mean size) in rev-vdW-DF2, 0.50 (55%) in r²SCAN+rVV10, 0.35 (39%) in optB88-vdW and 0.16 (18%) in RPBE. On average rev-vdW-DF2 put the 7 from the gas 0.56 eV (77%) too low, the 5 splittings on the surface 0.29 eV (31%) too low and the 3 recombinations 0.28 eV (22%) too high. In rev-vdW-DF2, 29 differences between them of over 0.2 eV (0.87 on average) were 58% off, and 86% had the right sign. So rev-vdW-DF2 missed our pass mark (0.2 eV and 25%, with differences under 50% off and 85% right in sign). RPBE met it. Trends between faces are barely tested. No measured case had a halogen, a precursor or a large ligand, or was on Mo or a silicide.", "In all 26 whole reactions that were checked against tabulated enthalpies (of metal halides, carbonyls and RuO₄), all four methods put the way from the gaseous precursor to the film too far uphill, by a mean 1.6 to 1.9 eV a molecule (47% to 57% of the mean size). Their spread doesn't show this error, and how it's shared among the steps is unknown.", "That check is of clean faces. Among spectators only two values were checked, water's binding among O on Ru and CO's barrier to burning among O on Rh (with 0.44 of a layer, against the measured 0.5), and the mean absolute error was 0.18 eV (20% of the mean size) in rev-vdW-DF2, 0.33 (37%) in r²SCAN+rVV10, 0.18 (21%) in optB88-vdW and 0.27 (30%) in RPBE. These are too few for a pass.", "A lower arrangement may exist. A fragment that is no step's reactant has seldom had such a start.", "Of 161 random states and tops on covered faces, a search twice as long from another seed found one lower by over 0.1 eV for 29 (18%), by 1.12 eV at most, and only a higher one for 25. It found one for 1 of the 2 that had none.", "In 14 random cases with no spin in the narrower cells, VASP's r²SCAN+rVV10 gave the saddles' heights over their two ends within 0.008 eV of this program's on average (1.0% of their mean size), and 0.04 eV at worst."], "outcome": "On the lowest proposed path DFT couldn't converge this step's saddle, so the barrier is only an estimate, which may be too high or too low. The top is no stationary point: DFT relaxed it with its reacting coordinates held where PET-MAD's path was highest, and with springs on any other bond within the adsorbate that was about to part. ", "in_rev-vdW-DF2": {"apart": {"Ru(chd)(CO)3*": "Ru to 3 Ru; C to 3 Ru (×3); O to 1 Ru (×3)"}, "at_the_top": {"bonds_to_the_slab_Å": {"C4–Ru(s)": [2.25], "H5–Ru(s)": [1.89], "C6–Ru(s)": [2.17], "C18–Ru(s)": [2.04], "O19–Ru(s)": [2.17]}, "own_bonds_Å": {"Ru1–C2": 2.52, "Ru1–C4": 2.27, "C2–C4": 1.46, "C4–H5": 1.17, "Ru1–C6": 2.47, "C4–C6": 1.49, "Ru1–H7": 2.0, "C6–H7": 1.16, "C6–C8": 1.53, "C8–C11": 1.53, "C2–C14": 1.37, "C11–C14": 1.5, "Ru1–C16": 1.89, "C16–O17": 1.15, "Ru1–C18": 2.03, "C18–O19": 1.25, "Ru1–C20": 1.87, "C20–O21": 1.15}, "bader_charge_e": -0.4, "bader_charges_e": {"Ru1": 0.77, "C2": -0.06, "C4": -0.28, "C6": -0.2, "C8": 0.04, "C11": 0.04, "C14": -0.06, "C16": 0.94, "O17": -1.09, "C18": 0.53, "O19": -1.08, "C20": 0.97, "O21": -1.08}, "work_function_eV": {"the_layer_alone": 5.69, "with_it": 5.0}, "wavenumbers_cm-1": "81i 30 48 54 63 73 83 90 109 142 158 167 201 220 312 323 379 388 403 424 458 479 491 500 525 545 562 611 619 697 727 768 784 830 872 929 949 980 1000 1070 1105 1128 1151 1213 1237 1271 1303 1315 1376 1404 1412 1421 1525 1985 2029 2230 2339 2845 2917 2942 2979 3062 3078", "to_the_nearest_spectators_Å": ["H5–O(l) 2.88", "O19–O(l) 3.13", "H9–O(l) 3.17"], "structure_Å": "Ru1 0.00 0.00 3.30; C2 -0.87 2.37 3.28; H3 -1.97 2.40 3.35; C4 -0.28 1.87 2.04; H5 -0.94 1.00 1.61; C6 1.20 1.74 2.02; H7 1.61 0.69 2.33; C8 1.91 2.80 2.87; H9 3.00 2.63 2.86; H10 1.75 3.78 2.38; C11 1.39 2.89 4.31; H12 1.91 2.17 4.96; H13 1.63 3.88 4.73; C14 -0.10 2.68 4.37; H15 -0.60 2.92 5.30; C16 0.96 -1.11 4.48; O17 1.56 -1.79 5.19; C18 -0.11 -1.42 1.84; O19 -0.60 -2.55 2.00; C20 -1.61 -0.66 3.99; O21 -2.59 -1.07 4.42; Ru(s) -0.93 1.77 -0.11; Ru(s) 1.75 1.69 -0.07; Ru(s) 0.40 -0.71 -0.01; Ru(s) -0.94 -2.97 -0.11; O(l) -3.62 0.03 1.22; O(l) 1.67 -4.52 1.14; O(l) 5.69 2.55 1.17"}}, "notes": ["The clean face's top is no saddle.", "The two faces' tops are bound in unlike ways, so their difference includes a change of path."], "doubts": ["The barrier to getting through the layer from the gas has no estimate here, and may be what limits this step."], "run_times": ["a search for a fragment's layers with the learned potential PET-MAD (137 atoms): 3,325 s on 16 vCPUs (AMD EPYC).", "anneals by molecular dynamics, and relaxations with a learned potential, and not DFT (108 atoms): 91 s on one shared H100.", "relaxations with a learned potential, and not DFT (108 atoms): 1 s on one shared H100.", "rev-vdW-DF2 relaxation of a slab in our DFT code, 4 runs (108 atoms): 76 to 169 s each on 16 vCPUs (AMD EPYC).", "rev-vdW-DF2 single point on a slab in our DFT code, with a search for lower electronic states, 4 runs (108 to 129 atoms): 48 to 1,451 s each on 16 vCPUs (AMD EPYC).", "a search for a fragment's poses with the learned potential PET-MAD (121 atoms): 662 s on 16 vCPUs (AMD EPYC).", "a search for a step's saddles with the learned potential PET-MAD, 2 runs (121 to 129 atoms): 5,382 to 5,880 s each on 16 vCPUs (AMD EPYC).", "a search for a fragment's poses among spectators with the learned potential PET-MAD (129 atoms): 1,165 s on 16 vCPUs (AMD EPYC).", "rev-vdW-DF2 search for a saddle and its ends in our DFT code, with the learned potential PET-MAD choosing the steps (129 atoms): 16,408 s on 16 vCPUs (AMD EPYC).", "r²SCAN+rVV10 single point on a slab in our DFT code, with a search for lower electronic states, 2 runs (108 to 129 atoms): 284 to 450 s each on 16 vCPUs (AMD EPYC).", "optB88-vdW single point on a slab in our DFT code, with a search for lower electronic states, 2 runs (108 to 129 atoms): 93 to 233 s each on 16 vCPUs (AMD EPYC).", "RPBE single point on a slab in our DFT code, with a search for lower electronic states, 2 runs (108 to 129 atoms): 75 to 136 s each on 16 vCPUs (AMD EPYC).", "rev-vdW-DF2 force constants of an adsorbate by finite differences in our DFT code, 4 runs (129 atoms): 1,606 to 2,276 s each on 16 vCPUs (AMD EPYC)."]}